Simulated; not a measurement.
{"formula": "Mg14ZrSn", "space_group": "P-6m2", "property": "plasma frequency and Fermi velocity", "method": {"name": "r²SCAN", "program": "The DFT code and BoltzTraP2 26.3.1", "known_error": "In our tests on 28 metals, its plasma frequencies missed the measured ones by 13% in the median and were mostly too high, most of all in the magnets Fe and FeSn, at 1.7 and 2.6 times the measured."}, "notes": ["BoltzTraP2 interpolated the bands from 336 irreducible k-points. The sums over the Fermi surface are at 300 K, without spin–orbit coupling. The plasma frequency is Drude's, unscreened. All electrons are taken to have one mean free path λ, which isn't calculated. Correlations that make electrons heavier are left out."], "caution": "The crystal's structure or ground state is in some doubt; see the notes after the results.", "structure": {"cell": {"a": 6.36, "c": 10.252}, "sites": [["Mg", "2g", 0, 0, 0.2404], ["Mg", "3j", 0.8291, 0.1709, 0], ["Mg", "3k", 0.8353, 0.1647, 0.5], ["Mg", "6n", 0.4959, 0.5041, 0.2493], ["Zr", "1c", "1/3", "2/3", 0], ["Sn", "1d", "1/3", "2/3", 0.5]], "relaxed_in": "r²SCAN", "starting_structure": "a calculated one from the Alexandria database"}, "values": {"plasma_frequency_eV": 3.81, "rms_fermi_velocity_1e5_m_per_s": 5.51, "resistivity_times_mean_free_path_1e-16_ohm_m2": 20.9, "lowest_plasma_frequency_eV": 2.69, "highest_plasma_frequency_eV": 4.27, "resistivity_times_mean_free_path_along_best_axis_1e-16_ohm_m2": 17.7, "resistivity_times_mean_free_path_along_worst_axis_1e-16_ohm_m2": 32.5}, "ground_state": {"method": "r²SCAN", "program": "dft", "energy_above_hull_meV_per_atom": 70, "magnetic_order": "none"}, "notes_on_the_results": {"notes": ["The plasma frequency is 4.27 eV in the ab plane and 2.69 along c, with a root mean square of 3.81. On their own k-mesh, these sums have 0.41 states per eV and atom at the Fermi level.", "The resistivity times λ is 17.7 × 10⁻¹⁶ Ω m² in the ab plane and 32.5 along c, with a harmonic mean of 20.9.", "The remaining notes are on the crystal's structure and ground state.", "Another structure of this formula, one from the Materials Project in space group Amm2, lies 14 meV per atom below the crystal."]}, "run_times": {"this_property": ["r²SCAN single point with band energies, 7 runs (16 atoms, 144 k-points): from 10 s (bands at 64 k-points) to 2.6 min (bands at 320 k-points) on 16 vCPUs, summing to 6.8 min.", "BoltzTraP2, band interpolation and Boltzmann transport, 4 runs (16 atoms, 9 bands): from 3 s (30 irreducible k-points) to 5 s (336 irreducible k-points) on 4 vCPUs (AMD EPYC), summing to 16 s.", "Together these used 1.8 vCPU-hours."]}}